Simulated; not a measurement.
{"formula": "LaYIr4", "space_group": "F-43m", "property": "relaxed structure and formation energy", "method": {"name": "r²SCAN", "program": "dft", "known_error": "On alloys and other crystals with few anions or none in our tests, it missed measured formation enthalpies by 0.05 eV per atom and volumes by 1.5% on average. Its competing phases and elements may have used any of our builds. Put on one zero, their energies agreed within 0.13 meV per atom in nine of ten, but about one magnetic run in fifty ended in another state."}, "notes": ["A learned potential took the relaxation's first steps, and DFT finished it. No distortion of lower symmetry was looked for, except any that an order of spins or orbitals brings, so the crystal may be unstable against one.", "The values with spin–orbit coupling rest on a further run, with no atom moved. All the others leave it out.", "The hull is built from a list of measured and predicted phases of these elements, in the same method. Most of those were relaxed by a learned potential and then loosely by DFT, which in a few left the potential's cell as it was.", "In our tests the cohesive energies of 22 transition metals missed by 0.4 eV per atom on average, and a compound carries its elements' errors in proportion.", "The states at the Fermi level are averaged over about 0.1 eV.", "The formation energy is relative to double hcp La, hcp Y (ferromagnetic in r²SCAN, unlike the real metal; the moments lower that metal by about 40 meV per Y atom) and fcc Ir.", "Our list of phases has no other structure of this formula, so none was compared."], "caution": "Some of these results are doubtful; see the notes after them.", "structure": {"cell": {"a": 7.626}, "sites": [["La", "4a", 0, 0, 0], ["Y", "4c", 0.25, 0.25, 0.25], ["Ir", "16e", 0.6247, 0.6247, 0.6247]], "relaxed_in": "r²SCAN", "before_relaxation": {"source": "a calculated one from the Alexandria database", "space_group": "F-43m", "cell": {"a": 7.669}, "sites": [["La", "4a", 0, 0, 0], ["Y", "4c", 0.25, 0.25, 0.25], ["Ir", "16e", 0.6247, 0.6247, 0.6247]]}}, "values": {"formation_energy_eV_per_atom": -0.799, "energy_above_hull_meV_per_atom": 28, "cohesive_energy_eV_per_atom": 6.89, "band_gap_eV": 0.0, "states_at_fermi_level_per_eV_per_atom": 0.4, "unenhanced_sommerfeld_coefficient_mJ_per_K2_per_mol_of_atoms": 0.95, "density_g_per_cm3": 14.93, "volume_Å3_per_atom": 18.48, "magnetic_order": "none", "formation_energy_with_spin_orbit_eV_per_atom": -0.8, "band_gap_with_spin_orbit_eV": 0.0, "states_at_fermi_level_with_spin_orbit_per_eV_per_atom": 0.68, "dimensions_of_bonding": 3, "is_polar": false, "nearest_neighbours_Å": {"Ir–Ir": 2.69, "La–Ir": 3.16, "Y–Ir": 3.16}, "neighbours": {"La": "12 Ir at 3.16 Å and 4 Y at 3.30 Å", "Y": "12 Ir at 3.16 Å and 4 La at 3.30 Å", "Ir": "6 Ir (3 at 2.69 and 3 at 2.70 Å), 3 Y at 3.16 Å and 3 La at 3.16 Å [icosahedron]"}, "lowest_mixture_of_other_formulas": [{"formula": "LaIr2", "space_group": "Fd-3m", "share_of_atoms": 0.5, "formation_energy_eV_per_atom": -0.781, "structure_is_from": "the Materials Project"}, {"formula": "YIr2", "space_group": "Fd-3m", "share_of_atoms": 0.5, "formation_energy_eV_per_atom": -0.872, "structure_is_from": "the Materials Project"}], "energy_above_that_mixture_meV_per_atom": 28}, "notes_on_the_results": {"notes": ["No lower state came from starting with parallel spins.", "Spin–orbit coupling's change in the states at the Fermi level is so large that it may come from a sharp peak in the density of states, and is then unreliable."]}, "run_times": {"relaxation_and_ground_state": ["The learned potential PET-MAD, first guess at the structure, which DFT may not use (6 atoms): 15 s on 4 vCPUs (AMD EPYC).", "r²SCAN single point, 5 runs (6 atoms): from 6 s (7×7×7 k-mesh, light settings) to 12 s (9×9×9 k-mesh) on 4 vCPUs (AMD EPYC), summing to 50 s.", "r²SCAN relaxation (6 atoms, 7×7×7 k-mesh, 5 steps): 11 s on 4 vCPUs (AMD EPYC).", "r²SCAN single point with band energies (6 atoms, 432 k-points, bands at 72 k-points): 12 s on 4 vCPUs (AMD EPYC).", "r²SCAN single point with density of states (6 atoms, 6×6×6 k-mesh, 12×12×12 k-mesh for the density of states): 12 s on 4 vCPUs (AMD EPYC).", "r²SCAN+SOC single point with density of states (6 atoms, 6×6×6 k-mesh, 12×12×12 k-mesh for the density of states): 12 s on 16 vCPUs (AMD EPYC).", "Together these used 9.9 vCPU-minutes."]}}